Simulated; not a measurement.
{"formula": "Sr6Pd5O15", "space_group": "C2", "property": "point defect", "of": {"defect": "Cl on O's site", "site": ["O", "4c", 0.1395, 0.8477, 0.8505]}, "method": {"name": "r²SCAN supercell at one k-point, searched from several starting structures in PBEsol, corrected for its size, and set against HSE06's band edges", "program": "VASP 6.6.1, with our DFT code for the band edges and the permittivity, and pydefect 0.10.1 for the correction"}, "notes": ["Each charge's spin was chosen at a k-point that splits degenerate levels, and in PBEsol unless another came close there, so a higher one may be the true one. Only the nearest neighbours are listed, so longer bonds may be left out. In such a compound of Pd, HSE06's gap may be too wide as well as too narrow, and the levels' depths err with it. The edges' error also passes into the formation energies of charged states, and of those with a shallow or localised carrier.", "The remaining notes are on the crystal's structure and ground state.", "In our tests on compounds of Rh, Ir, Pd, Pt or Au with oxygen or a halogen, the gap in r²SCAN was typically 30 to 50% narrower than HSE06's, which may itself be too wide."], "caution": "Some of these results are doubtful; see the notes after them.", "structure": {"cell": {"a": 10.645, "b": 9.627, "c": 7.097, "beta": 98.26}, "sites": [["Sr", "2a", 0, 0, 0], ["Sr", "2b", 0, 0.8209, 0.5], ["Sr", "4c", 0.1719, 0.3314, 0.8392], ["Sr", "4c", 0.1874, 0.4801, 0.3458], ["Pd", "2a", 0, 0.5992, 0], ["Pd", "4c", 0.0963, 0.1616, 0.403], ["Pd", "4c", 0.2065, 0.6687, 0.7898], ["O", "2b", 0, 0.3206, 0.5], ["O", "4c", 0.0328, 0.5903, 0.7254], ["O", "4c", 0.0791, 0.0869, 0.6609], ["O", "4c", 0.1119, 0.2435, 0.1483], ["O", "4c", 0.1395, 0.8477, 0.8505], ["O", "4c", 0.1875, 0.9988, 0.3027], ["O", "4c", 0.1918, 0.5991, 0.0462], ["O", "4c", 0.2275, 0.7345, 0.5205]], "relaxed_in": "r²SCAN", "starting_structure": "a guess, made by putting other elements into another crystal's structure, and relaxing or resizing it with learned potentials"}, "values": {"host_band_gap_eV": 2.55, "stable_charges": [1, 0], "further_charges_may_be_stable": true, "transition_levels": [{"charges": "+1/0", "above_valence_band_eV": 1.45, "below_conduction_band_eV": 1.1}], "formation_energy_with_fermi_level_at_valence_band_top_eV": {"+1": 0.27, "0": 1.72}, "formation_energy_with_fermi_level_in_mid_gap_eV": 1.54, "growth_for_these_energies": {"chemical_potentials_from_elements_at_0_K_eV": {"Cl": -1.32, "O": -0.38}, "in_equilibrium_with": ["the phases into which the crystal would decompose, in its place", "solid Sr₂Pd₃O₈ from Alexandria", "solid Sr₇Pd₄O₁₅ (structure by analogy)", "solid Sr₃Pd₂O₆ (structure by analogy)", "solid Sr₄OCl₆ from the Materials Project"]}, "unpaired_electrons": {"+1": 0, "0": 1}, "capture_of_a_carrier": {"charge_before": 0, "captures": "hole", "zero_phonon_line_eV": 1.45, "relaxation_energy_eV": 0.81, "mean_phonon_energy_meV": 36, "huang_rhys_factor": 22.9, "classical_barrier_to_nonradiative_capture_eV": 0.13, "emission_peak_if_radiative_eV": 0.64, "emission_width_at_300_K_eV": 0.52}}, "ground_state": {"method": "r²SCAN", "program": "our DFT code", "energy_above_hull_meV_per_atom": 10, "magnetic_order": "none"}, "notes_on_the_results": {"notes": ["Charges from +1 to −3 were calculated, in a supercell of 52 atoms whose images lie 9.5 Å apart. There, at one mean-value k-point, away from Γ, VASP relaxed 24 defect structures with PBEsol, and then, with r²SCAN, the best at each charge that the defect held. A relaxation stops, often at its first step in the second functional, once it is predicted to gain under 4 meV more in the first or 8 meV in the second, and that gain is counted. One that runs out of steps may have up to 50 meV left. The size correction (after Kumagai and Oba) uses a static permittivity of 15 to 20 by axis. Of three sites it is on the one that is lowest at a charge of +1, by 0.95 and 1.28 eV in PBEsol. Its other charges were started only there, and on another site its levels may differ. Of the eight sites that O has, only three were calculated.", "Aligned by the mean electrostatic potential, HSE06's valence-band top lies 0.95 eV below r²SCAN's, and its conduction-band bottom 0.39 eV above r²SCAN's, whose gap is 1.21 eV with the supercell's settings. Unless it is said below, a deep level stays put while those edges move, so its depth changes by that edge's shift.", "It isn't clear whether one of its orbitals shifts with a band edge from r²SCAN to HSE06, which leaves its level (−2/−3) unsettled.", "At a charge of +1, it has 1 Pd at 2.27 Å and 1 Sr at 2.70 Å, where O had 1 Pd at 1.94 Å and 1 Sr at 2.44 Å, and lies 0.4 Å off the site. At a charge of 0, with one unpaired electron and 58% of the atoms' spin on one Pd, it has 1 Pd at 2.40 Å, 1 Sr at 2.63 Å and 1 O at 2.74 Å, where O had 1 Pd at 1.94 Å, 1 Sr at 2.44 Å and 1 O at 2.70 Å, and lies 0.4 Å off the site. At a charge of −1, with two unpaired electrons and 56% of the atoms' spin on two Pd, it has 1 Pd at 2.40 Å, 1 Sr at 2.64 Å and 1 O at 2.73 Å, where O had 1 Pd at 1.94 Å, 1 Sr at 2.44 Å and 1 O at 2.70 Å, and lies 0.4 Å off the site. At a charge of −2, with three unpaired electrons and 55% of the atoms' spin on three Pd, it has 1 Pd at 2.41 Å, 1 Sr at 2.65 Å and 1 O at 2.76 Å, where O had 1 Pd at 1.94 Å, 1 Sr at 2.44 Å and 1 O at 2.70 Å, and lies 0.5 Å off the site. At a charge of −3, with two unpaired electrons and 68% of the atoms' spin on three Pd and one O, it has 1 Pd at 2.53 Å, 2 Sr at 2.66 to 2.89 Å and 3 O at 2.78 to 3.05 Å, where O had 1 Pd at 1.94 Å, 2 Sr at 2.44 to 2.76 Å and 2 O at 2.70 to 3.04 Å, and lies 0.5 Å off the site.", "By these energies the crystal can't form from O₂ at 1000 K and 1 bar (−1.10 eV for O), so, of the growths that its competing phases allow, the one that needs the least of that gas is taken, whether or not it is the best. These energies put the crystal 10 meV per atom above its competing phases of other formulas, which is within the functional's error, so it is taken as level with them, which narrows the chemical potentials' range or fixes them.", "At a charge of 0 the defect can capture a hole from the valence-band top, which frees 1.45 eV. The atoms then move, by 2.9 amu^½ Å in mass-weighted distance, and give 0.81 eV to phonons, so the emission peaks at 0.64 eV. Of that relaxation, 0.23 eV is the correction for the cell's size, mostly for the ions' polarisation beyond it. The motion and its forces are only those within the cell. By the forces that set off that motion, the phonons' mean energy is 36 meV, and so the Huang–Rhys factor is 23. That makes the band 0.40 eV wide at half its height in the cold, and 0.52 eV at 300 K. The two states' parabolas cross 0.13 eV up, which is the classical barrier to capture without light. Any error in HSE06's gap passes into these energies. Stiff modes rule the phonons' mean energy, so the Huang–Rhys factor is a lower bound. The hole is taken from its band's edge, though by this method it first traps itself in this crystal, by 0.47 eV, which would lower the zero-phonon line by as much. In our tests in GaN, this method's emission peaks were 0.15 to 0.9 eV too low.", "The spin isn't settled, since with no unpaired electrons the charge of −3 lies only about 0.09 eV higher than with two. This method has missed carriers that trap themselves on low-spin Co in its oxides, so it may miss one on Pd here, and a level near a band edge may in truth be deeper.", "At a charge of −3 the last electron lies on the host, is repelled by the defect, and is bound by less than the conduction-band bottom moves from r²SCAN to HSE06, so that charge isn't counted. At a charge of −1, but for the move of the conduction-band bottom to HSE06's, electrons are bound hardly more deeply than in the perfect crystal, if at all, and may lie on the host. So that charge isn't counted. A charge more negative than −1 would be unusual for this defect, and isn't counted. Its last electrons may be trapped on the host's atoms beside it. Whether a charge more negative than 0 is stable isn't known, since that turns on an energy that this method can't give.", "These numbers aren't settled, and are only for information. With the Fermi level at the valence-band top, the formation energy came out at 3.55 eV at a charge of −1, 5.42 eV at −2 and 7.88 eV at −3. Counted from the valence-band top, the runs put the level (0/−1) at 1.83 eV, the level (−1/−2) at 1.86 eV and the level (−2/−3) at 2.46 eV.", "The supercell's shape and volume were held, and the strain around this Cl reaches its images, so the formation energies may be too high or too low."], "on_the_method": {"known_error": "Twenty donors' levels were 0.15 eV from measured ones on average, but the seven deeper than 0.1 eV were 0.4 off and the worst 1.4; formation energies were 0.5 eV off for Schottky and Frenkel pairs, nearly all in halides, and a like calculation of neutral oxygen vacancies was 0.8 eV off."}}, "run_times": {"this_property": ["Our DFT code, r²SCAN single point (26 atoms, 30 k-points): 36 s on 4 vCPUs (Intel Xeon).", "Our DFT code, HSE06 single point with band energies (26 atoms, 50 k-points, bands at 1 k-point): 5.1 min on 16 vCPUs (Intel Xeon).", "Our DFT code, r²SCAN single point with band energies (26 atoms, 54 k-points, bands at 4 k-points): 18 s on 16 vCPUs (Intel Xeon).", "Our DFT code, r²SCAN DFPT Γ-point phonons, permittivity and Born charges with their ground state (26 atoms, 75 k-points, further k-points of its own for the field's response): 4.2 min on 16 vCPUs (Intel Xeon).", "pydefect, finite-size charge corrections, 28 runs: 2 to 4 s each on 4 vCPUs, summing to 69 s.", "Its runs, timed or not, include those on the perfect crystal, and any on an element, but not those behind its hull of competing phases."]}}